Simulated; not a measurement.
{"formula": "CaGaTaO5", "space_group": "C2/c", "property": "relaxed structure and formation energy", "method": {"name": "r²SCAN", "program": "dft", "known_error": "On oxides and halides in our tests, it missed measured formation enthalpies by 0.07 eV per atom and volumes by 1% on average. Its competing phases and elements may have used any of our builds. Put on one zero, their energies agreed within 0.13 meV per atom in nine of ten, but about one magnetic run in fifty ended in another state."}, "notes": ["The values with spin–orbit coupling rest on a further run, with no atom moved. All the others leave it out.", "The hull is built from a list of measured and predicted phases of these elements, in the same method. Most of those were relaxed by a learned potential and then loosely by DFT, which in a few left the potential's cell as it was.", "In our tests the cohesive energies of 22 transition metals missed by 0.4 eV per atom on average, and a compound carries its elements' errors in proportion.", "A label such as O1 counts that element's sites, in the structure's order.", "The formation energy is relative to fcc Ca, α-Ga, bcc Ta and O₂ molecules.", "Our list of phases has no other structure of this formula, so none was compared.", "In a wide-gap oxide of Ti, V, Nb, Ta, Mo or W, the gap in r²SCAN is typically 0 to 15% below the measured edge of absorption, by our tests."], "caution": "Some of these results are doubtful; see the notes after them.", "values": {"formation_energy_eV_per_atom": -2.934, "energy_above_hull_meV_per_atom": 6, "cohesive_energy_eV_per_atom": 6.32, "band_gap_eV": 4.22, "gap_is_direct": false, "least_direct_gap_eV": 4.26, "density_g_per_cm3": 5.94, "volume_Å3_per_atom": 12.96, "magnetic_order": "none", "formation_energy_with_spin_orbit_eV_per_atom": -2.932, "band_gap_with_spin_orbit_eV": 4.18, "least_direct_gap_with_spin_orbit_eV": 4.22, "dimensions_of_bonding": 3, "is_polar": false, "nearest_neighbours_Å": {"Ga–O": 1.83, "Ta–O": 1.96, "Ca–O": 2.35}, "neighbours": {"Ca": "7 O at 2.35 to 2.70 Å", "Ga": "4 O at 1.83 Å [GaO₄ tetrahedron, angles 99 to 115°]", "Ta": "6 O (2 at 1.96, 2 at 1.97 and 2 at 2.01 Å) [TaO₆ octahedron, angles 86 to 94°]", "O1": "2 Ta at 1.96 Å (141° apart) and 1 Ca at 2.35 Å", "O2": "1 Ga at 1.83 Å, 1 Ta at 2.01 Å (Ga–O–Ta 126°) and 2 Ca at 2.45 and 2.70 Å", "O3": "1 Ga at 1.83 Å, 1 Ta at 1.97 Å (Ga–O–Ta 137°) and 1 Ca at 2.46 Å"}, "shortest_distances_of_other_pairs_Å": {"Ca–Ga": 3.21, "Ga–Ta": 3.41, "Ca–Ta": 3.48, "Ta–Ta": 3.71}, "lowest_mixture_of_other_formulas": [{"formula": "Ca2Ta2O7", "space_group": "P2_1", "share_of_atoms": 0.688, "formation_energy_eV_per_atom": -3.328, "structure_is_by_analogy": true}, {"formula": "Ga2O3", "space_group": "C2/m", "share_of_atoms": 0.312, "formation_energy_eV_per_atom": -2.087, "structure_is_from": "the Materials Project"}], "energy_above_that_mixture_meV_per_atom": 6}, "structure": {"cell": {"a": 6.757, "b": 9.067, "c": 7.418, "beta": 114.16}, "sites": [["Ca", "4e", 0, 0.3301, 0.25], ["Ga", "4e", 0, 0.6839, 0.25], ["Ta", "4a", 0, 0, 0], ["O", "4e", 0, 0.0715, 0.25], ["O", "8f", 0.1056, 0.2021, 0.6054], ["O", "8f", 0.1934, 0.4467, 0.9189]], "relaxed_in": "r²SCAN", "before_relaxation": {"source": "a calculated one from the Alexandria database", "space_group": "C2/c", "cell": {"a": 6.884, "b": 9.145, "c": 7.522, "beta": 114.69}, "sites": [["Ca", "4e", 0, 0.3281, 0.25], ["Ga", "4e", 0, 0.6833, 0.25], ["Ta", "4a", 0, 0, 0], ["O", "4e", 0, 0.0693, 0.25], ["O", "8f", 0.1018, 0.2037, 0.6027], ["O", "8f", 0.1946, 0.4491, 0.9145]]}}, "notes_on_the_results": {"notes": ["A learned potential took the relaxation's first steps, and DFT finished it. Its relaxation looked for no distortion of lower symmetry, except any that an order of spins or orbitals brings. A separate calculation of its harmonic phonons, in the same method, gave an imaginary mode. That may mean that the crystal would distort at 0 K. These values are for the structure as given.", "Through its 7 O, Ca shares edges with 2 Ca, 1 Ga and 4 Ta, and corners with 4 Ga. Through its 4 O, Ga shares an edge with 1 Ca, and corners with 4 Ca and 4 Ta. Through its 6 O, Ta shares edges with 4 Ca, and corners with 4 Ga and 2 Ta (Ta–O–Ta 141°).", "No moments survive from a start with parallel spins.", "The band gap is indirect, from a point near k = (0.28, 0.03, −0.2) to Γ. At their nearest, the two edges' k-points lie 0.27 Å⁻¹ apart. The least direct gap lies at Γ. Here k is in the reciprocal axes of the conventional cell."]}, "run_times": {"relaxation_and_ground_state": ["The learned potential PET-MAD, first guess at the structure, which DFT may not use (16 atoms): 14 s on 4 vCPUs (Intel Xeon).", "r²SCAN single point, 2 runs (16 atoms): 11 s (30 k-points) and 24 s (45 k-points, spin-polarised) on 4 vCPUs (Intel Xeon).", "r²SCAN single point (16 atoms, 192 k-points): 10 s on 16 vCPUs (AMD EPYC).", "r²SCAN relaxation (16 atoms, 45 k-points, 5 steps): 7 s on 16 vCPUs (AMD EPYC).", "r²SCAN single point with band energies (16 atoms, 45 k-points, bands at 117 k-points): 11 s on 16 vCPUs (AMD EPYC).", "r²SCAN single point with band energies, 2 runs (16 atoms, 45 k-points): 10 s (bands at 15 k-points) and 12 s (bands at 20 k-points) on 4 vCPUs (AMD EPYC).", "r²SCAN+SOC single point with band energies (16 atoms, 30 k-points, bands at 13 k-points): 12 s on 16 vCPUs (AMD EPYC).", "Together these used 15 vCPU-minutes."]}}